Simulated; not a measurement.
{"material": "amorphous SiO₂/largely crystalline HfO₂ with an oxide layer of 50% Ba and 50% Ca", "family": "dipole layers between amorphous silica and largely crystalline hafnia", "design": {"dopant": "Ca", "codopant": "Ba", "share": 50}, "added_cations_1e14_per_cm2": {"Ba": 3.63, "Ca": 3.63}, "method": "Learned potentials made this structure. NEP89 quenched the two films, and PET-MAD relaxed them, and then, with every mass set to 25 u, melted the middle of the stack at 5000 K, held it at 3200 K for 4.5 ps, cooled it to 1400 K in 9 ps and then to 100 K, and relaxed it. r²SCAN at 500 eV (PAW, Γ point, dipole correction) then relaxed it for up to 12 steps, towards 0.12 eV/Å. Atoms tagged 0 stayed where the potentials put them, and those tagged 2 moved as one body. The undoped stacks' and crystalline oxides' values were calculated beforehand in the DFT code, with the same PAW files. A threshold shift is the vacuum step of a blank, which is the same stack with a layer of HfO₂, less this stack's.", "check_against_measurements": "This method missed its check: for six elements, differences between mean shifts were 0.32 V off, where 0.25 was allowed and predicting no change gives 0.44. That supports a large change's direction, and not its size. The other quantities are unchecked. No measured shift was compared for Ba. No measured shift was compared for Ca.", "limits": "There is no silicon channel, gate metal or fixed charge, and the layer was put at the interface by hand. The potentials have no explicit long-range electrostatics. PET-MAD's energies favour large dipoles more than r²SCAN's do, so it probably exaggerates differences between layers. The slab's free faces can set its gap. The melt's height is fixed by an assumed volume for each oxide, which the added thickness mostly repeats.", "note": "This is one small glass. Its step scatters from glass to glass by 0.6 to 1.2 V, depending on the layer, so only the mean of many is a prediction. A state's shares are as the DFT code divides it among the atoms, and another division would give other shares.", "zero_of_the_shifts": "The blank only adds HfO₂ to HfO₂, which should shift nothing, yet its vacuum step lies 0.26 ± 0.05 V from that of the stack with no layer, for an unknown cause. So the zero of these shifts is unsure by about that much, and those from the blank were mostly more negative than the measured ones.", "threshold_shift_of_all_cells_V": {"mean": -1.093, "standard_error": 0.077, "cells": 128, "mean_from_the_stack_with_no_layer": -0.828}, "r2SCAN": {"vacuum_step_hafnia_less_silica_eV": -0.55, "slab_gap_eV": 3.615, "highest_filled_state_shares": {"O": 0.94, "Si": 0.0, "Hf": 0.04, "Ca": 0.01, "Ba": 0.0}, "lowest_empty_state_shares": {"O": 0.52, "Si": 0.04, "Hf": 0.04, "Ca": 0.11, "Ba": 0.3}, "threshold_shift_V": -0.54, "largest_force_left_eV_per_angstrom": 0.118, "dopants": {"Ba": {"effective_coordination_number": 4.59, "oxygen_bond_angstrom": 2.637, "share_of_its_oxygens_on_Si": 0.5, "share_of_its_oxygens_on_Hf": 0.5}, "Ca": {"effective_coordination_number": 4.69, "oxygen_bond_angstrom": 2.331, "share_of_its_oxygens_on_Si": 0.53, "share_of_its_oxygens_on_Hf": 0.47}}, "Si_O_Si_bridges": 44, "oxygens_on_one_Si": 8, "O_O_bonds": 0}, "structure_from_the_learned_potentials": {"cell_angstrom": [10.5, 10.5, 29.0], "elements": "O O O Si O O Si Si O O O O O O Si O O Si Si O O O Si O O Si Si Si Si O O O Si Si O O O O O O O O O Si O Si O O O O O O Si Si Si O Si O Si O Si O O Si O Si Si O O O O O O O Hf Hf O O O Hf O O O Hf O Hf Hf O O O O Hf O Hf O O Hf O Hf O Hf O O Hf O Hf O O O O O O Hf O O O O Hf Hf Hf O O O O O Hf O Hf O O O Hf Hf Hf O O Hf O Hf O O O O O O O Ca O Ca Ba Ba Ca Ba O O Ca O Ba O O", "tags": "0101010001001100011110011111000000101000011100110011001110000000111100112121111221111222211111112111122221221222211122112221111212112112212211211111111111111111", "positions_angstrom": [[1.491, 1.993, 8.627], [2.014, 4.507, 9.736], [9.067, 2.102, 5.121], [3.194, 10.263, 13.305], [9.126, 8.83, 7.279], [4.267, 5.319, 10.908], [10.117, 4.784, 8.003], [3.852, 3.66, 6.29], [1.049, 8.034, 7.345], [2.578, 7.185, 9.828], [8.272, 7.332, 5.278], [5.706, 0.946, 7.848], [8.023, 3.891, 11.152], [0.237, 10.307, 8.343], [5.2, 6.271, 6.905], [8.322, 10.027, 5.083], [3.523, 3.583, 7.85], [0.437, 1.001, 9.397], [2.773, 5.714, 10.586], [2.37, 3.401, 12.857], [8.776, 10.265, 11.458], [2.605, 4.09, 5.378], [10.39, 8.672, 8.281], [0.722, 0.087, 10.751], [0.323, 5.199, 13.851], [9.471, 3.48, 10.614], [7.366, 0.066, 10.78], [1.131, 4.493, 12.663], [1.323, 4.971, 5.752], [8.034, 4.657, 5.475], [4.728, 7.453, 5.899], [4.507, 6.543, 8.352], [7.152, 0.854, 8.599], [3.943, 8.838, 6.195], [1.77, 5.808, 11.897], [4.949, 4.838, 6.2], [9.848, 4.727, 9.57], [9.481, 3.463, 7.299], [6.614, 1.457, 5.402], [8.233, 0.871, 7.38], [0.058, 4.29, 5.013], [7.327, 9.871, 9.311], [2.903, 0.902, 12.192], [3.841, 7.864, 9.045], [1.112, 4.947, 7.38], [1.286, 8.006, 5.733], [9.735, 2.04, 9.852], [3.514, 2.566, 10.354], [4.82, 10.1, 5.768], [6.773, 6.34, 7.166], [0.067, 3.622, 11.788], [10.014, 8.328, 9.82], [9.26, 3.594, 5.682], [5.319, 1.043, 6.258], [2.598, 3.14, 9.112], [4.153, 9.023, 12.743], [3.428, 2.427, 12.029], [9.29, 6.03, 7.363], [9.034, 8.709, 5.654], [0.013, 8.662, 5.005], [8.076, 6.075, 6.282], [2.578, 8.879, 5.344], [1.52, 6.485, 5.255], [8.101, 0.973, 5.757], [6.154, 10.243, 11.778], [5.353, 8.735, 11.681], [10.174, 9.4, 11.154], [6.384, 7.622, 12.091], [3.565, 8.89, 7.774], [4.25, 2.17, 5.862], [1.981, 9.52, 13.983], [7.082, 1.598, 10.064], [6.941, 5.352, 23.289], [8.209, 1.931, 18.252], [4.229, 5.589, 23.389], [4.655, 8.873, 19.666], [3.266, 3.067, 17.817], [3.34, 0.453, 17.324], [10.184, 3.516, 19.464], [4.346, 1.686, 23.428], [8.253, 0.237, 23.431], [4.029, 0.524, 14.499], [7.591, 4.127, 20.183], [9.752, 8.567, 19.872], [5.562, 4.91, 17.791], [7.011, 7.279, 22.602], [1.447, 3.545, 21.82], [5.308, 7.302, 23.822], [0.027, 3.469, 23.408], [0.311, 8.692, 18.041], [2.855, 5.574, 18.143], [1.41, 3.81, 18.226], [2.941, 8.604, 18.536], [1.686, 10.342, 18.306], [8.383, 1.267, 21.055], [0.236, 5.6, 18.114], [9.604, 9.06, 23.224], [5.038, 6.975, 19.514], [4.294, 5.074, 19.377], [8.577, 7.212, 19.018], [9.751, 1.545, 19.482], [8.07, 8.037, 23.995], [8.356, 6.162, 21.458], [9.219, 5.089, 22.982], [5.736, 1.936, 21.995], [4.188, 1.701, 18.78], [2.76, 2.096, 22.347], [4.939, 5.376, 21.574], [0.434, 10.272, 20.076], [2.375, 5.002, 22.826], [3.024, 10.478, 23.588], [8.528, 8.993, 21.514], [6.431, 3.858, 21.84], [8.278, 4.789, 17.701], [3.34, 9.164, 21.287], [2.48, 4.114, 20.198], [10.302, 6.749, 23.468], [4.219, 8.916, 23.058], [9.589, 9.42, 16.525], [6.974, 0.207, 17.931], [4.676, 3.636, 23.903], [5.537, 10.497, 23.548], [8.064, 3.276, 22.887], [5.835, 1.841, 17.424], [0.764, 7.211, 20.141], [9.225, 5.352, 19.597], [2.866, 0.709, 19.916], [9.43, 1.781, 22.765], [9.475, 7.696, 15.618], [0.251, 0.331, 23.376], [5.903, 0.172, 19.838], [6.878, 3.503, 18.358], [6.873, 0.096, 21.923], [1.62, 7.079, 17.976], [0.692, 0.029, 16.341], [2.922, 7.329, 23.284], [1.733, 0.2, 21.855], [1.858, 7.235, 16.069], [1.339, 6.807, 22.077], [5.844, 8.75, 21.655], [0.4, 1.844, 21.326], [0.061, 5.108, 21.429], [0.881, 8.776, 22.191], [8.785, 9.975, 18.572], [4.936, 2.671, 12.524], [0.906, 1.716, 18.305], [5.767, 3.72, 10.733], [10.284, 8.378, 12.333], [2.166, 1.781, 15.797], [8.532, 6.539, 11.689], [3.881, 8.754, 15.871], [10.055, 5.24, 15.978], [6.28, 1.382, 14.298], [0.965, 3.603, 16.33], [5.679, 9.127, 17.81], [0.912, 7.561, 14.039], [4.75, 8.615, 10.159], [6.913, 6.933, 17.204], [7.759, 10.278, 16.093], [5.271, 3.25, 19.805]]}, "structure_after_r2SCAN": {"cell_angstrom": [10.5, 10.5, 29.0], "elements": "O O O Si O O Si Si O O O O O O Si O O Si Si O O O Si O O Si Si Si Si O O O Si Si O O O O O O O O O Si O Si O O O O O O Si Si Si O Si O Si O Si O O Si O Si Si O O O O O O O Hf Hf O O O Hf O O O Hf O Hf Hf O O O O Hf O Hf O O Hf O Hf O Hf O O Hf O Hf O O O O O O Hf O O O O Hf Hf Hf O O O O O Hf O Hf O O O Hf Hf Hf O O Hf O Hf O O O O O O O Ca O Ca Ba Ba Ca Ba O O Ca O Ba O O", "tags": "0101010001001100011110011111000000101000011100110011001110000000111100112121111221111222211111112111122221221222211122112221111212112112212211211111111111111111", "positions_angstrom": [[1.491, 1.993, 8.627], [2.092, 4.47, 9.747], [9.067, 2.102, 5.121], [3.406, 9.967, 13.277], [9.126, 8.83, 7.279], [4.348, 5.284, 10.922], [10.117, 4.784, 8.003], [3.852, 3.66, 6.29], [1.049, 8.034, 7.345], [2.629, 7.15, 9.883], [8.272, 7.332, 5.278], [5.706, 0.946, 7.848], [8.129, 3.822, 11.22], [0.261, 10.294, 8.317], [5.2, 6.271, 6.905], [8.322, 10.027, 5.083], [3.523, 3.583, 7.85], [0.45, 0.98, 9.376], [2.85, 5.661, 10.611], [2.477, 3.173, 12.779], [8.836, 10.228, 11.444], [2.605, 4.09, 5.378], [10.39, 8.672, 8.281], [0.769, 0.093, 10.736], [0.409, 4.882, 13.808], [9.53, 3.398, 10.588], [7.424, 0.026, 10.765], [1.257, 4.264, 12.612], [1.323, 4.971, 5.752], [8.034, 4.657, 5.475], [4.728, 7.453, 5.899], [4.507, 6.543, 8.352], [7.152, 0.854, 8.599], [3.943, 8.838, 6.195], [1.861, 5.663, 11.942], [4.949, 4.838, 6.2], [9.871, 4.69, 9.572], [9.481, 3.463, 7.299], [6.614, 1.457, 5.402], [8.233, 0.871, 7.38], [0.058, 4.29, 5.013], [7.374, 9.866, 9.281], [3.104, 0.636, 12.18], [3.848, 7.856, 9.047], [1.112, 4.947, 7.38], [1.286, 8.006, 5.733], [9.703, 1.982, 9.775], [3.564, 2.438, 10.336], [4.82, 10.1, 5.768], [6.773, 6.34, 7.166], [0.228, 3.434, 11.657], [10.069, 8.317, 9.827], [9.26, 3.594, 5.682], [5.319, 1.043, 6.258], [2.646, 3.089, 9.131], [4.36, 8.724, 12.714], [3.556, 2.188, 12.008], [9.29, 6.03, 7.363], [9.034, 8.709, 5.654], [0.013, 8.662, 5.005], [8.076, 6.075, 6.282], [2.578, 8.879, 5.344], [1.52, 6.485, 5.255], [8.101, 0.973, 5.757], [6.235, 10.129, 11.757], [5.511, 8.6, 11.576], [10.25, 9.384, 11.169], [6.625, 7.508, 11.795], [3.565, 8.89, 7.774], [4.25, 2.17, 5.862], [2.191, 9.214, 13.942], [7.088, 1.569, 10.08], [7.146, 4.623, 23.235], [8.38, 1.207, 18.242], [4.434, 4.86, 23.335], [4.837, 8.156, 19.618], [3.442, 2.372, 17.778], [3.494, -0.232, 17.262], [10.382, 2.82, 19.385], [4.551, 0.958, 23.374], [8.458, -0.491, 23.377], [4.222, 0.194, 14.492], [7.795, 3.419, 20.128], [9.941, 7.842, 19.807], [5.736, 4.162, 17.729], [7.216, 6.551, 22.548], [1.652, 2.816, 21.766], [5.513, 6.573, 23.768], [0.232, 2.741, 23.354], [0.482, 7.973, 17.973], [3.037, 4.871, 18.049], [1.58, 3.14, 18.14], [3.122, 7.918, 18.485], [1.851, 9.633, 18.255], [8.589, 0.538, 21.0], [0.43, 4.942, 18.045], [9.809, 8.331, 23.17], [5.177, 6.25, 19.448], [4.457, 4.335, 19.306], [8.76, 6.494, 18.956], [9.956, 0.86, 19.436], [8.275, 7.309, 23.941], [8.562, 5.433, 21.404], [9.425, 4.36, 22.928], [5.942, 1.207, 21.941], [4.366, 0.998, 18.726], [2.965, 1.367, 22.293], [5.145, 4.647, 21.52], [0.612, 9.561, 20.007], [2.58, 4.273, 22.772], [3.229, 9.75, 23.534], [8.734, 8.264, 21.46], [6.636, 3.129, 21.786], [8.464, 4.067, 17.62], [3.529, 8.452, 21.233], [2.661, 3.423, 20.131], [10.508, 6.02, 23.414], [4.424, 8.187, 23.004], [9.701, 8.76, 16.507], [7.14, -0.491, 17.898], [4.882, 2.908, 23.849], [5.742, 9.768, 23.494], [8.27, 2.547, 22.833], [6.015, 1.147, 17.35], [0.941, 6.488, 20.083], [9.43, 4.655, 19.554], [3.037, 0.001, 19.852], [9.636, 1.052, 22.711], [9.591, 7.081, 15.523], [0.457, -0.397, 23.322], [6.054, -0.534, 19.779], [7.087, 2.797, 18.321], [7.078, -0.633, 21.869], [1.843, 6.403, 17.867], [0.815, -0.689, 16.286], [3.128, 6.601, 23.23], [1.938, -0.529, 21.801], [2.1, 6.678, 15.969], [1.544, 6.078, 22.023], [6.049, 8.022, 21.601], [0.598, 1.13, 21.263], [0.259, 4.373, 21.37], [1.086, 8.047, 22.137], [8.932, 9.234, 18.508], [5.046, 2.476, 12.525], [1.088, 1.015, 18.205], [5.864, 3.69, 10.866], [10.429, 8.372, 12.352], [2.238, 1.085, 15.788], [8.8, 6.432, 11.736], [4.097, 8.255, 15.789], [10.224, 4.658, 15.925], [6.429, 1.086, 14.478], [1.117, 2.971, 16.246], [5.849, 8.417, 17.759], [1.032, 7.267, 14.04], [4.804, 8.616, 10.097], [7.036, 6.205, 17.179], [7.889, 9.658, 16.042], [5.457, 2.523, 19.753]]}, "run_times": ["melt and quench of 2 cells with the learned potential PET-MAD, 64 runs (160 atoms): 1,966 to 6,242 s each on 4 vCPUs (AMD EPYC, Intel Xeon).", "r²SCAN relaxation, 128 runs (160 atoms): 118 to 1,112 s each on 16 vCPUs (AMD EPYC, Intel Xeon).", "HSE06 single point, 4 runs (160 atoms): 519 to 1,405 s each on 16 vCPUs (AMD EPYC, Intel Xeon)."]}